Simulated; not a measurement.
{"formula": "VC10N2H8F3", "space_group": "I222", "property": "a calculation that gave no result", "of": {"calculation": "the peeling of one layer"}, "method": {"name": "the peeling of one layer, for the crystal as relaxed in r²SCAN+rVV10", "program": "The DFT code for the ground state"}, "notes": ["Those differ slightly, which adds to the error of any difference between the runs, and can by itself fail a check.", "The remaining notes are on the crystal's structure and ground state.", "Without a U, the gap in r²SCAN+rVV10 of a compound with moments on an open d shell can be several times too narrow.", "r²SCAN+rVV10 can choose the wrong magnetic order, or give one to a crystal that really has none."], "structure": {"cell": {"a": 3.846, "b": 10.69, "c": 11.283}, "sites": [["N", "4i", 0, 0, 0.1877], ["H", "8k", 0.1985, 0.1888, 0.4164], ["H", "8k", 0.1913, 0.1794, 0.1954], ["V", "2a", 0, 0, 0], ["C", "4i", 0, 0, 0.4348], ["C", "8k", 0.1066, 0.1008, 0.2487], ["C", "8k", 0.1069, 0.1054, 0.3712], ["F", "2b", 0.5, 0, 0], ["F", "4g", 0, 0.1743, 0]], "relaxed_in": "r²SCAN+rVV10", "starting_structure": "a measured one from the Crystallography Open Database"}, "ground_state": {"method": "r²SCAN+rVV10", "program": "dft", "energy_above_hull_meV_per_atom": 182, "magnetic_order": "antiferromagnetic"}, "notes_on_the_results": {"notes": ["One of the crystal's layers was to be taken out into vacuum, but its magnetic electrons settled in another state than they have in the crystal, so the two energies can't be compared."]}, "run_times": {"this_calculation": ["r²SCAN+rVV10 single point, 2 runs (48 atoms, spin-polarised): 17 s (9 k-points, cell with vacuum) and 29 s (45 k-points) on 16 vCPUs (AMD EPYC).", "r²SCAN+rVV10 single point (48 atoms, 9 k-points, spin-polarised, cell with vacuum): 4.4 min on 16 vCPUs (AMD EPYC).", "Together these used 82 vCPU-minutes."]}}